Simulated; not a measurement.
{"property": "capture of carriers at a defect's level", "host": "diamond", "formula": "C", "space_group": "Fd-3m", "defect": "Li on a site of C", "symbol": "Li_C", "level": "(0/-1)", "series": ["Capture at the levels of Li_C in diamond", "Capture at the (0/-1) level of Li_C in diamond, alone and with a neighbouring defect", "Capture at the (0/-1) level of defects on a site of C in diamond", "Capture at the (0/-1) level of Li on a group-IV site, in several hosts"], "method": "Every value is calculated by DFT, and not measured, in our plane-wave PAW DFT code. Each is under its method's name: the screened hybrid HSE06; DD-r²SCAN, which is r²SCAN with a share of 1/ε∞ = 0.173 of unscreened exact exchange; the middle-range hybrid HISS; or plain r²SCAN, whose gap is too narrow. The cell has 216 sites, on r²SCAN's lattice, with a shifted 2×2×2 k-mesh and smooth cutoffs centred on 390 eV (HSE06, DD-r²SCAN, HISS and r²SCAN). Each charge's start came from a search of many sites, shapes and spins in r²SCAN and HSE06. HSE06 relaxed those starts. To find two states that a downhill path joins, one charge's structure is then given the other charge and relaxed. Each method relaxed both states at those spins, and followed each along the line through the minima, with closed shells kept unpolarised. Lower electronic states were searched for at both minima's structures, and not at the other points. The points take a looser SCF tolerance than the default, which moved a test's energy by under 0.2 meV. Where the carrier leaves its orbital on the defect, the difference of the two curves is extended as a straight line. Levels have Kumagai and Oba's correction (Phys. Rev. B 89, 195205), and count from that method's own band edges. Cross-sections follow Alkauskas, Yan and Van de Walle (Phys. Rev. B 90, 075202), on each method's anharmonic curves. All take HSE06's electron–phonon coupling with the bands within 26 meV of the edge, uncorrected for the cell's charge, and a point charge's Sommerfeld factor at HSE06's harmonic mean mass. That analysis is by our own code. There is no spin–orbit coupling, dispersion term, vibrational entropy or narrowing of the gap by vibrations.", "lab_check": {"result": "This kind missed most of the marks that were set before it was compared with measurements. Only its levels passed. The figures are HSE06's, mostly for Si, Ge and GaN, and no gate oxide or silicon nitride was checked.", "levels": "Passed in HSE06 and DD-r²SCAN, and missed in the other two. 55 of 57 were found, and missed by 0.13 eV on average (10% of the gap), and by up to 0.67. DD-r²SCAN's missed by 0.13, HISS's by 0.18 and r²SCAN's by 0.28. Differences within a host missed by 0.14 eV, which is 90% of their mean size, though those over 0.2 eV had the right sign in 93% of pairs. The only three in oxides (Ga₂O₃ and ZnO) were all about 0.4 eV too shallow (34 to 71% of their depth). HSE06's gaps of GaN and AlN are 8% too narrow, and the other hybrids' 5 to 16% too wide. Oxides' gaps may be further off.", "relaxation_energies": "Missed. 20 were too large by 0.17 eV on average (53% of the measured mean), as an offset and not a factor, and the other hybrids' were larger still. In GaN about 0.07 eV of that comes from how the measured ones are defined. Changes within a host were good to 28%, and those over 0.1 eV had the right sign in 96% of pairs. Ten phonon energies were 37% too low, largely as they leave out the ions beyond the cell.", "light": "Missed. All 16 energies were too low, by 0.45 eV on average (17%; DD-r²SCAN's missed by 12% and HISS's by 11%) and by up to 1.3 in ZnO, though changes over 0.2 eV within a host all had the right sign. Ten widths in GaN were within 11% on average, but their order was unreliable.", "cross_sections": "Missed badly. 30 of 44 got a value. The 16 that release under three times their relaxation energy were off by a median factor of 10, and by up to 10⁵. The other 14 were off by a median factor of about 6,000, and by up to 10¹⁰ or more, nearly all too low, as were all 7 at attractive centres.", "barriers": "Missed. The cross-sections' own had a value for only 11, which missed by 0.02 eV on average, or as much as their size. Of the 16 classical barriers on the curves, 8 were under 0.1 eV, and the rest were 0.12 to 2.3 eV. So a high barrier or a small cross-section here doesn't show that the real capture is slow."}, "known_error": "A random sample, of 69 levels of 25 defects, was repeated in HSE06 in a cell about twice as large, at one k-point. In gaps over 2 eV the levels moved by 0.3% of the gap on average, the relaxation energies by 1.5% of their mean and the barriers by 5% of theirs. In narrower gaps those were 1.3%, 7% and 27%, the last mostly in a few cases. Cross-sections typically moved under twofold, but at worst by over 10⁵ (in Ge). By the later, fuller set of those repeats, about one in nine distances between the minima, and one in seven Huang–Rhys factors, moved by 10% or more. Searching 26 crossings in all coordinates changed their barriers by about 20% of their mean, and lowered 5 by over 0.1 eV. In a small cell, VASP's HSE06 repeated 172 sums of the two relaxation energies to 0.3% of their mean in the wider gaps, and to 0.5% in the narrower. In one more it ended in another electronic state, and was 55% higher. A barrier that rests on an extended curve is rough. Searching 47 defects again, with three times the random moves, found a state that was over 0.1 eV lower at 5 of their 154 stable charges (3%), all in oxides.", "definitions": "Q is the mass-weighted distance along the straight line from the higher charge's minimum (x = 0) to the lower's (x = 1). A charge's relaxation energy is its energy at the other's structure above its own minimum. Its phonon energy is from the cell's curvature along Q about that minimum, and its Huang–Rhys factor counts the phonons in its relaxation. A barrier on the curves is the least classical energy at which the two states meet, with the carrier at its band's edge. Tunnelling or a crossing off the line can make a real activation energy far lower, and a repulsive centre's field adds to it. Marcus's is (released − λ)²/4λ, for the mean relaxation energy λ, where the two are within twofold. A capture is inverted if it releases more than the final charge's relaxation energy. Light's energies are vertical ones, between the level and that band's edge. They're given where they lie in the gap and both charges keep the carrier on the defect, and don't show that it glows. A width is at half height, for a Gaussian. It takes one vibration along the line for all those in the cell, and so is narrower than they would give wherever soft and stiff ones both take part. A cross-section is for direct capture by many phonons alone, into one final structure, and is the coefficient over √(3kT/m), with the density-of-states mass. It leaves out capture through excited or hydrogen-like states, other vibrations, Auger capture and light, so a real one can be far larger. The carrier is taken to be in its band, though many oxides trap holes by themselves. A host's atom between the sites, with an empty site beside it, has sometimes just swung aside by about 1 Å, with its bonds whole. A small v is a vacancy.", "notes_with_values_in_HSE06_unless_they_name_another_method": ["Some of these results are doubtful; see the notes after them."], "band_gap_eV": {"HSE06": 5.29, "DD-r²SCAN": 5.59, "HISS": 6.02, "r²SCAN": 4.36}, "level_above_valence_band_eV": {"HSE06": 2.36, "DD-r²SCAN": 2.55, "HISS": 2.77, "r²SCAN": 1.88}, "distance_between_the_minima_u½Å": {"HSE06": 0.43, "DD-r²SCAN": 0.7, "HISS": 0.91, "r²SCAN": 0.48}, "longest_move_of_an_atom_Å": {"HSE06": 0.07, "DD-r²SCAN": 0.14, "HISS": 0.19, "r²SCAN": 0.11}, "states": [{"charge": 0, "net_spin_μB": 3, "structure_in_HSE06": "One Li lies on a 4-fold site of C, with 6 C at 1.75 to 2.45 Å.", "relaxation_energy_eV": {"HSE06": 0.18, "DD-r²SCAN": 0.22, "HISS": 0.25, "r²SCAN": 0.17}, "phonon_energy_meV": {"HSE06": 90, "DD-r²SCAN": 69, "HISS": 67, "r²SCAN": 78}, "Huang_Rhys_factor": {"HSE06": 2.0, "DD-r²SCAN": 3.2, "HISS": 3.7, "r²SCAN": 2.1}}, {"charge": -1, "net_spin_μB": 2, "structure_in_HSE06": "One Li lies on a 4-fold site of C, with 8 C at 1.69 to 2.43 Å.", "relaxation_energy_eV": {"HSE06": 0.18, "DD-r²SCAN": 0.23, "HISS": 0.32, "r²SCAN": 0.14}, "phonon_energy_meV": {"HSE06": 91, "DD-r²SCAN": 63, "HISS": 63, "r²SCAN": 79}, "Huang_Rhys_factor": {"HSE06": 2.0, "DD-r²SCAN": 3.6, "HISS": 5.1, "r²SCAN": 1.8}}], "electron_capture": {"reaction": "Li_C(0) + e⁻ → Li_C(-1)", "centre": "neutral", "energy_released_eV": {"HSE06": 2.94, "DD-r²SCAN": 3.03, "HISS": 3.25, "r²SCAN": 2.48}, "barrier_rests_on_an_extended_curve_in": "HSE06, DD-r²SCAN, HISS and r²SCAN", "barrier_on_the_curves_eV": {"HSE06": "over 2.5", "DD-r²SCAN": "over 2.5", "HISS": "over 2.5", "r²SCAN": "over 2.5"}, "Marcus's_barrier_eV": {"HSE06": "over 2.5", "DD-r²SCAN": "over 2.5", "HISS": "over 2.5", "r²SCAN": "over 2.5"}, "emitted_light_eV": {"HSE06": 2.75, "DD-r²SCAN": 2.81, "HISS": 2.93, "r²SCAN": 2.33}, "its_width_at_0_K_eV": {"HSE06": 0.3, "DD-r²SCAN": 0.27, "HISS": 0.28}, "absorbed_light_that_frees_the_carrier_eV": {"HSE06": 3.12, "DD-r²SCAN": 3.25, "HISS": 3.5, "r²SCAN": 2.64}, "doubts_on_the_cross_section": "In HSE06 the capture releases over three times its relaxation energy, where one vibration gives far too little, and other routes usually take over.", "direct_multiphonon_cross_section_at_300_K_cm²": {"HSE06": "under 1e-24", "DD-r²SCAN": "under 1e-24", "HISS": "under 1e-24", "r²SCAN": "under 1e-24"}, "in_HSE06": {"coupling_eV_per_u½Å": 0.041, "coupling_taken_at": "Li_C(-1)", "Sommerfeld_factor_at_300_K": 1.0}}, "hole_capture": {"reaction": "Li_C(-1) + h⁺ → Li_C(0)", "centre": "attractive", "energy_released_eV": {"HSE06": 2.36, "DD-r²SCAN": 2.55, "HISS": 2.77, "r²SCAN": 1.88}, "barrier_on_the_curves_eV": {"HSE06": "over 2.5", "DD-r²SCAN": "over 2.5", "HISS": "not found, as the level stops moving", "r²SCAN": "over 2.5"}, "Marcus's_barrier_eV": {"HSE06": "over 2.5", "DD-r²SCAN": "over 2.5", "HISS": "over 2.5", "r²SCAN": "over 2.5"}, "emitted_light_eV": {"HSE06": 2.18, "DD-r²SCAN": 2.33, "HISS": 2.52, "r²SCAN": 1.71}, "its_width_at_0_K_eV": {"HSE06": 0.3, "DD-r²SCAN": 0.24, "HISS": 0.17, "r²SCAN": 0.26}, "absorbed_light_that_frees_the_carrier_eV": {"HSE06": 2.54, "DD-r²SCAN": 2.78, "HISS": 3.09, "r²SCAN": 2.02}, "doubts_on_the_cross_section": "In HSE06 the capture releases over three times its relaxation energy, where one vibration gives far too little, and other routes usually take over. An attractive centre often captures much faster through its hydrogen-like states.", "direct_multiphonon_cross_section_at_300_K_cm²": {"HSE06": "under 1e-24", "DD-r²SCAN": "under 1e-24", "r²SCAN": "under 1e-24"}, "in_HSE06": {"coupling_eV_per_u½Å": 0.054, "coupling_taken_at": "Li_C(0)", "Sommerfeld_factor_at_300_K": 16.0}}, "agreement_between_methods": {"the_level_lies": {"in the gap's lower half": "HSE06, DD-r²SCAN, HISS and r²SCAN"}, "the_lower_barrier_on_the_curves_is": {"neither, within 0.05 eV or both too high": "HSE06, DD-r²SCAN and r²SCAN"}, "the_electron's_capture_is": {"inverted": "HSE06, DD-r²SCAN, HISS and r²SCAN"}, "the_hole's_capture_is": {"inverted": "HSE06, DD-r²SCAN, HISS and r²SCAN"}, "range_of_λ_among_the_hybrids_as_percent_of_its_mean": 44}, "atoms_in_HSE06": {"orbital_that_takes_the_carrier": "By Löwdin's projections at x = 0.5 and one k-point, which can make like atoms differ, it has 33% on C2 (mostly p) and 33% on C1 (mostly p), and 4% on the half of the atoms that is furthest from the defect.", "bonds_and_near_distances_that_change_most_Å_from_0_to_-1": ["C6–Li1 2.503 → 2.431", "C5–Li1 2.501 → 2.431", "C2–Li1 1.752 → 1.686", "C1–Li1 1.751 → 1.688", "C3–Li1 1.778 → 1.817", "C7–C8 1.546 → 1.527"], "columns": "atom | place at x = 0, in Å from the defect's middle | move to x = 1, in Å | moments at x = 0 and 1, in μB", "nearest_atoms": ["Li1 | 0.00 0.00 0.00 | 0.05 0.04 -0.04 | 0.15 0.09", "C1 | 0.94 -1.00 -1.08 | -0.05 0.01 0.01 | 0.45 0.18", "C2 | 0.94 1.09 1.00 | -0.05 -0.01 -0.01 | 0.45 0.18", "C3 | -1.12 -0.97 0.98 | 0.02 0.02 -0.02 | 0.40 0.39", "C4 | -1.09 1.02 -1.02 | -0.01 0.01 -0.01 | 0.33 0.39", "C5 | 1.70 0.03 -1.83 | -0.01 -0.02 0.00 | 0.04 0.02", "C6 | 1.70 1.84 -0.03 | -0.01 0.00 0.02 | 0.04 0.02", "C7 | -0.09 1.84 1.76 | 0.01 0.01 0.02 | 0.04 0.01", "C8 | 0.80 2.73 2.66 | -0.01 0.01 0.01 | 0.04 0.01"]}, "curves_in_HSE06": {"columns": "x | Q in u½Å | the cell's energy in eV above its own minimum, of Li_C(0) | of Li_C(-1). Brackets mark a point that the curve leaves out, as one charge's electrons are changing their state there or before it, and a dash one that wasn't obtained.", "points": ["-3.89 | -1.68 | 2.590 | –", "-2.83 | -1.22 | 1.393 | –", "-1.83 | -0.79 | 0.595 | –", "-0.88 | -0.38 | 0.138 | (0.337)", "0.00 | 0.00 | 0.000 | 0.182", "0.25 | 0.11 | 0.011 | 0.103", "0.50 | 0.22 | 0.045 | 0.046", "0.75 | 0.32 | 0.103 | 0.011", "1.00 | 0.43 | 0.182 | 0.000", "1.87 | 0.81 | 0.640 | 0.141", "2.80 | 1.21 | 1.423 | 0.599", "3.75 | 1.62 | 2.530 | 1.394", "4.78 | 2.07 | 4.017 | 2.586"]}, "host_crystal": {"primitive_cell_Å": ["0.0000 1.7799 -1.7799", "-1.7799 -1.7799 0.0000", "0.0000 1.7799 1.7799"], "supercell_matrix": [[-3, 0, 3], [-3, 0, -3], [-3, -6, -3]], "nearest_image_Å": 10.7, "means_over_directions_in_r²SCAN": {"optical_permittivity": 5.78, "static_permittivity": 5.78}, "masses_of_one_band_and_valley_in_HSE06": {"electron": {"density_of_states": 0.48, "harmonic_mean": 0.37}, "hole": {"density_of_states": 0.61, "harmonic_mean": 0.33}}}, "notes_on_the_results": {"notes_with_values_in_HSE06_unless_they_name_another_method": ["In the search for starts Li_C(0) had another spin within 0.1 eV, so its spin is undecided.", "At the other charge's structure Li_C(-1) has a lower electronic state than the one whose values are given: by 0.07 eV in HISS (net spin 2 μB).", "In HISS the level stops moving along the line before it reaches the valence band. An excited state, which an extended curve may follow, or other motions could still take it there, so this doesn't show that holes are captured slowly.", "In r²SCAN the carrier changes its orbital on the defect between the minima. The curves keep to one orbital, so barriers beyond that change are less sure."]}, "run_times": ["HSE06 relaxation and search for lower electronic states in our DFT code, 3 runs (216 atoms): 41 to 45 s each on one H100.", "HSE06 in our DFT code: both charges' relaxations, the points of both curves, and the searches for lower electronic states (216 atoms): 225 s on one H100.", "HSE06 relaxation of the perfect supercell, and band edges in the primitive cell, in our DFT code (216 atoms): 9 s on one H200.", "HSE06 electron–phonon couplings with the band edges in our DFT code (216 atoms): 147 s on one H100.", "DD-r²SCAN in our DFT code: both charges' relaxations, the points of both curves, and the searches for lower electronic states (216 atoms): 260 s on one H100.", "DD-r²SCAN relaxation of the perfect supercell, and band edges in the primitive cell, in our DFT code (216 atoms): 15 s on one H200.", "HISS in our DFT code: both charges' relaxations, the points of both curves, and the searches for lower electronic states (216 atoms): 250 s on one H100.", "HISS relaxation of the perfect supercell, and band edges in the primitive cell, in our DFT code (216 atoms): 27 s on one H200.", "r²SCAN in our DFT code: both charges' relaxations, the points of both curves, and the searches for lower electronic states (216 atoms): 1,214 s on 32 vCPUs (AMD EPYC 9755).", "r²SCAN relaxation of the perfect supercell, and band edges in the primitive cell, in our DFT code (216 atoms): 27 s on 32 vCPUs (Intel Xeon)."]}